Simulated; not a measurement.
{"formula": "YO(OH)", "space_group": "P2_1/m", "property": "electronic permittivity and Born charges", "method": {"name": "HSE06 perturbation theory, with the ions held, on the structure from r²SCAN", "program": "dft", "known_error": "In our tests of HSE06 on 19 crystals without moments, the electronic permittivity was typically 2% from the measured one, and at worst 35% too low, but no tested crystal was molecular or hydrogen-bonded."}, "notes": ["The indices and the reflectance, at normal incidence, hold well below the gap and above the vibrations, and the polarisability is by Clausius and Mossotti's relation. A single permittivity is a mean over directions, and the single index and the reflectance follow from the mean electronic permittivity. The principal indices are listed lowest first, and the birefringence is their spread.", "Tensors have x along a and y in the plane of a and b, and a Born tensor is that of the atom at its site's listed position, with a row for each direction of the field. An element's sites are numbered in the structure's order.", "The structure's stability wasn't tested in HSE06.", "The remaining notes are on the crystal's structure and ground state.", "The gap in r²SCAN is typically 20 to 30% too narrow, by our tests."], "caution": "The crystal's structure or ground state is in some doubt; see the notes after the results.", "structure": {"cell": {"a": 4.302, "b": 3.639, "c": 5.965, "beta": 108.96}, "sites": [["Y", "2e", 0.1681, 0.25, 0.3111], ["O", "2e", 0.734, 0.25, 0.4493], ["O", "2e", 0.7497, 0.25, 0.9381], ["H", "2e", 0.5198, 0.25, 0.9219]], "relaxed_in": "r²SCAN", "starting_structure": "a calculated one from the Materials Project"}, "values": {"electronic_permittivity": 3.32, "refractive_index": 1.82, "principal_refractive_indices": [1.783, 1.839, 1.843], "birefringence": 0.06, "reflectance_below_the_gap": 0.085, "electronic_polarisability_Å3_per_formula_unit": 4.6, "electronic_permittivity_tensor": [[3.38, 0, -0.01], [0, 3.4, 0], [-0.01, 0, 3.18]], "born_charges_e": [{"site": "Y", "mean": 3.58, "tensor": [[3.69, 0, 0.04], [0, 3.67, 0], [0.03, 0, 3.37]]}, {"site": "O1", "mean": -2.34, "tensor": [[-2.77, 0, 0.03], [0, -2.43, 0], [0.03, 0, -1.82]]}, {"site": "O2", "mean": -1.64, "tensor": [[-1.22, 0, 0.01], [0, -1.72, 0], [0.02, 0, -1.97]]}, {"site": "H", "mean": 0.4, "tensor": [[0.3, 0, -0.09], [0, 0.48, 0], [-0.08, 0, 0.42]]}]}, "measured": ["Measured: size of the birefringence 0.01 (at 589 nm)."], "ground_state": {"method": "r²SCAN", "program": "dft", "energy_above_hull_meV_per_atom": 0, "magnetic_order": "none"}, "notes_on_the_results": {"notes": ["The remaining notes are on the crystal's structure and ground state.", "Learned potentials relaxed some other structures of this formula and put them higher, and DFT didn't calculate them, so one may still be lower."]}, "run_times": {"this_property": ["HSE06 single point (8 atoms, 36 k-points): 8 s on 16 vCPUs (AMD EPYC).", "HSE06 DFPT permittivity and Born charges with their ground state (8 atoms, 36 k-points, 144-point k-mesh for the field's response in a reduced basis, 384-point k-mesh for the sum of the electric susceptibility, 24-point k-mesh for the exact exchange in that response): 7.2 min on 16 vCPUs (AMD EPYC).", "Together these used 2.0 vCPU-hours."]}}